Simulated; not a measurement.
{"formula": "Pr3RuO7", "space_group": "Amm2", "property": "lattice thermal conductivity", "of": {"temperature_K": 300}, "method": {"name": "the phonons' Boltzmann equation by relaxation times, with three-phonon and isotope scattering but none by spins, and wave-like tunnelling between branches, on forces from r²SCAN", "program": "Our DFT code and phono3py 4.13, with our own scripts for the force constants", "known_error": "In our tests near 300 K, some in PBEsol, crystals that were too anharmonic for this method or had imaginary modes came out at 0.3 to 4 times the measured value."}, "notes": ["Wavevectors q are in the reciprocal axes of the conventional cell.", "Our tests of these vibrations against measurement had no crystal with a partly filled 4f shell in the core.", "The remaining notes are on the crystal's structure and ground state.", "Pr is calculated as trivalent, with its 4f electrons held in the core, so their moment and levels are left out. Its PAW file is pslibrary's, regenerated with an added f projector that was set by agreement with VASP.", "Pr's filled 4f level can really lie above the anions' bands, and narrow the gap greatly.", "r²SCAN can choose the wrong magnetic order, or give one to a crystal that really has none."], "caution": "Some of these results are doubtful; see the notes after them.", "values": {"conductivity_W_per_m_K": null}, "structure": {"cell": {"a": 7.563, "b": 11.047, "c": 7.537}, "sites": [["Pr", "4c", 0.2476, 0, 0], ["Pr", "4d", 0, 0.2177, 0.3402], ["Pr", "4e", 0.5, 0.2241, 0.7189], ["Ru", "4c", 0.2515, 0, 0.533], ["O", "2a", 0, 0, 0.4578], ["O", "2b", 0.5, 0, 0.6184], ["O", "4d", 0, 0.1329, 0.058], ["O", "4e", 0.5, 0.1306, 0], ["O", "8f", 0.2107, 0.124, 0.7196], ["O", "8f", 0.2938, 0.1259, 0.3618]], "relaxed_in": "r²SCAN", "starting_structure": "a measured one from the Crystallography Open Database"}, "ground_state": {"method": "r²SCAN", "program": "our DFT code", "energy_above_hull_meV_per_atom": 0, "magnetic_order_without_4f_moments": "antiferromagnetic"}, "notes_on_the_results": {"notes": ["The conductivity isn't settled, since the fitted force constants give imaginary phonons, among them one of 7i cm⁻¹ at q = (0, 0, 1/2) (in the Brillouin zone of Amm2), moving the atoms mostly along c, with 75% of its kinetic energy on Pr (70% on Pr1) and 17% on O (11% on O6), which may be the fit's error or a real instability.", "With the imaginary modes simply left out, phono3py gives 2.0 W/(m K) at 300 K, as a mean over directions, with principal values from 1.6 to 2.3. That is by relaxation times and tunnelling, and without four-phonon scattering. It may be far off, and counts as no value. In our test in DFT, five real crystals with modes of up to 110i cm⁻¹ came out at 0.3 to 1.9 times their measured conductivities.", "The forces are those of the antiferromagnetic state that was calculated, at 0 K. Its spins then have less symmetry than the crystal, so the fit averages the force constants over their domains, and misses the harmonic forces by 0.3%. Heat that the spins carry is left out, and so is their scattering of phonons. That scattering would lower the lattice's part, above all where the spins are disordered. In our test at 300 K, MnF₂, MnO and MnTe, and NiO and Fe₂O₃ with a U, came out at 0.7 to 1.4 times their measured conductivities, but Cr₂O₃ at 3.4 times.", "The 4f levels that are held in the core, which scatter phonons in a real crystal, are left out. An element's sites are numbered in the order in which the structure lists them.", "Its harmonic spectrum, by frozen waves, leaves it unsettled whether any mode is imaginary. The lowest came out at 7i cm⁻¹ at q = (0, 0, 1/2).", "The remaining notes are on the crystal's structure and ground state.", "The crystal's relaxation began in space group Cmcm with 22 atoms in the primitive cell, and didn't keep that symmetry.", "The pattern of the opposed spins is in doubt, since the order that was lowest in rougher runs seems to lack a change of structure by which the ground state gained.", "Without a U, the gap in r²SCAN of a compound with moments on an open d shell can be several times too narrow.", "The ground state leaves out spin–orbit coupling, which is strong on Ru, and can change or remove the moments, and with them the order and any gap."]}, "run_times": {"this_property": ["Drawing of randomly displaced supercells: 3 s on 4 vCPUs (AMD EPYC).", "Our DFT code, r²SCAN single point, 40 runs (spin-polarised): from 52 s (132 atoms, 4 k-points) to 4.6 min (220 atoms, 2×2×2 k-mesh) on 16 vCPUs (AMD EPYC), summing to 89 min.", "Our DFT code, PBEsol+U single point, 2 runs (44 atoms, spin-polarised): 41 s (18 k-points) and 52 s (75 k-points) on 16 vCPUs (AMD EPYC).", "Our DFT code, PBEsol+U relaxation (44 atoms, 18 k-points, spin-polarised, 8 steps): 2.7 min on 16 vCPUs (AMD EPYC).", "Our DFT code, PBEsol+U single point with band energies, 2 runs (44 atoms, 75 k-points, spin-polarised): 2.0 min (bands at 32 k-points) and 3.9 min (bands at 61 k-points) on 16 vCPUs (AMD EPYC).", "Our DFT code, PBEsol+U DFPT permittivity and Born charges with their ground state (44 atoms, 36 k-points, spin-polarised): 45 min on 32 vCPUs (Intel Xeon).", "phono3py, harmonic phonons, after a fit of force constants to given forces (22 atoms, 250 q-points): 3.5 min on 16 vCPUs (AMD EPYC).", "phono3py, phonon Boltzmann transport by relaxation times with three-phonon scattering, after a fit of force constants to given forces (22 atoms, 250 q-points): 4.7 min on 16 vCPUs (AMD EPYC).", "Together these used 52 vCPU-hours."]}}